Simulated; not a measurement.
{"fragment": "Ta(NH3)", "formula": "TaH3N", "face": "ε-TaN(10-11)", "about": "Part of a network of reactions for the thermal atomic layer deposition of TaN on itself. The slab was cut from the crystal at rev-vdW-DF2's lattice (a = 5.210, c = 2.913 Å), and is 9.2 Å thick, with its lowest 58% of atoms held and N outermost. In rev-vdW-DF2 it had the lowest surface energy of 12 endings with the film's own formula, of 4 low-index faces that aren't polar, each in its smallest cell. In rev-vdW-DF2's tests of this slab with Cl, CO and an adatom, a finer k-mesh than the energies' moved an energy of adsorption by up to 0.02 eV (0.7%), a wider cell (where the site was the same) by 0.006 eV (0.3%), and more held layers by 0.03 eV (1.1%), where the percentages are of those energies' mean size. Vibrations are taken on a rigid slab, so by the reduced mass the stretch of a bond to one of its N, other than H's, can be a quarter or more too low. The film is taken to be this form of the crystal, though it may grow in another, or be amorphous.", "method": "Plane-wave PAW DFT. rev-vdW-DF2 made the structures and vibrations, from starts that learned potentials proposed, and r²SCAN+rVV10, optB88-vdW and RPBE are single points on those structures. optB88-vdW is close kin to rev-vdW-DF2, so their agreement shows little, and RPBE has no dispersion, so it binds large fragments too weakly. A star marks what is adsorbed. Each fragment is alone in its cell on a clean face, where a film that grows is crowded and rough. Energies are electronic, with no zero-point energy unless they say so. The slab is Ta48N48, with its lowest 56 atoms held, in a cell of 1.12 nm² by 25 Å, with a dipole correction. Its k-mesh is 2×2 shifted for structures and 3×3 shifted for energies, which are extrapolated from a Gaussian smearing of 0.2 eV. Each energy had a search for lower electronic states. rev-vdW-DF2's also tested for a magnet, and the other methods have spin only where it found one. Free molecules and solids were relaxed in rev-vdW-DF2 too, in cells and meshes of their own, and each method has one cutoff for them and the slab. Atoms count as bonded within 1.22 times the sum of their covalent radii plus 0.1 Å, and hollows of different stacking aren't told apart. Wavenumbers are with the slab held still, so by the reduced mass the stretch of a bond to one of its atoms is too low, by up to about half where that atom is much the lighter.", "search": "The learned potential PET-MAD relaxed 40 starts, which were made by docking it at random sites. It then tried 16 changes to the lowest. Another learned potential relaxed 96 more starts. DFT relaxed 5 of the proposed structures.", "known_errors": ["Against 9 binding energies of H, O and small molecules on Ru, Rh and Ir, derived from measurements, the mean absolute error was 0.33 eV (29% of the mean size) in rev-vdW-DF2, 0.49 (43%) in r²SCAN+rVV10, 0.33 (29%) in optB88-vdW and 0.29 (25%) in RPBE. In rev-vdW-DF2, all of them were too strong. RPBE's error is mostly that of NH₃ and two alkanes, which it binds too weakly or not at all. In rev-vdW-DF2, 7 differences between them of over 0.2 eV (0.61 on average) were 25% off, and 100% had the right sign. So rev-vdW-DF2 missed our pass mark (0.2 eV and 25%, with differences under 50% off and 85% right in sign). Trends between faces are barely tested. No measured case had a halogen, a precursor or a large ligand, or was on Mo or a compound.", "In all 26 whole reactions that were checked against tabulated enthalpies (of metal halides, carbonyls and RuO₄), all four methods put the way from the gaseous precursor to the film too far uphill, by a mean 1.6 to 1.9 eV a molecule (47% to 57% of the mean size). Their spread doesn't show this error, and how it's shared among the steps is unknown.", "A random 75 early fragments were searched again, about three times as hard and from another seed. In rev-vdW-DF2 that found a state over 0.1 eV lower (3% of a mean formation energy) in 6 of them, by at most 0.8 eV. The larger ones among them had had about 50 to 65 starts on PET-MAD, where later ones have 112."], "first_starts_that_became_something_else_on_PET-MAD": {"TaH(NH2)*": 1}, "formation_energy_eV": {"reaction": "Ta(solid) + NH3(g) → Ta(NH3)*", "rev-vdW-DF2": -0.08, "r²SCAN+rVV10": -0.05, "optB88-vdW": -0.12, "RPBE": 0.4, "range": "0.52 eV, 320% of their mean size (0.07 eV without RPBE)", "signs": "differ, but only by RPBE's"}, "in_rev-vdW-DF2": {"bonded": "Ta to 2 N and 4 Ta", "bonds_to_the_slab_Å": {"Ta1–N(s)": [2.02, 2.03], "Ta1–Ta(s)": [2.78, 2.83, 3.17, 3.19]}, "own_bonds_Å": {"Ta1–N2": 2.27, "N2–H3": 1.03, "N2–H4": 1.03, "N2–H5": 1.03}, "bader_charge_e": 1.05, "bader_charges_e": {"Ta1": 1.02, "N2": -1.15, "H3": 0.41, "H4": 0.4, "H5": 0.37}, "work_function_eV": {"clean": 4.28, "with_it": 2.94}, "d_band_centre_of_the_bonded_atoms_when_clean_eV": 0.95, "largest_move_of_a_slab_atom_Å": 0.21, "wavenumbers_cm-1": "43 72 106 113 142 180 363 519 563 1173 1541 1578 3266 3360 3387", "structure_Å": "Ta1 0.00 0.00 0.93; N2 0.10 1.32 2.77; H3 -0.41 2.18 2.49; H4 1.09 1.59 2.86; H5 -0.25 1.01 3.68; Ta(s) -1.67 0.06 -1.29; Ta(s) 0.28 2.63 -0.85; Ta(s) 0.34 -2.59 -0.86; N(s) 0.38 0.59 -0.96; Ta(s) 2.46 -0.02 -0.48; N(s) -1.15 -1.49 0.17"}, "run_times": ["a search for a fragment's poses with the learned potential PET-MAD (101 atoms): 337 s on 16 vCPUs (Intel Xeon).", "relaxations with a learned potential, and not DFT (101 atoms): 11 s on one shared H100.", "rev-vdW-DF2 relaxation of a slab, 6 runs (96 to 101 atoms): 72 to 945 s each on 16 vCPUs (AMD EPYC, Intel Xeon).", "rev-vdW-DF2 single point on a slab, with a search for lower electronic states, 3 runs (96 to 101 atoms): 51 to 1,028 s each on 16 vCPUs (AMD EPYC, Intel Xeon).", "r²SCAN+rVV10 single point on a slab, with a search for lower electronic states, 2 runs (96 to 101 atoms): 225 to 514 s each on 16 vCPUs (AMD EPYC, Intel Xeon).", "optB88-vdW single point on a slab, with a search for lower electronic states, 2 runs (96 to 101 atoms): 78 to 194 s each on 16 vCPUs (AMD EPYC, Intel Xeon).", "RPBE single point on a slab, with a search for lower electronic states, 2 runs (96 to 101 atoms): 120 to 153 s each on 16 vCPUs (AMD EPYC, Intel Xeon).", "rev-vdW-DF2 force constants of an adsorbate by finite differences in the DFT code (101 atoms): 1,970 s on 16 vCPUs (Intel Xeon)."]}